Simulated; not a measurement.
{"formula": "BaRuF6", "space_group": "R-3m", "property": "orbital make-up of the electronic states", "method": {"name": "r²SCAN, with Löwdin's projections of the states", "program": "our DFT code", "known_error": "In our tests on 61 crystals, our DFT code and VASP agreed within 0.05 eV on a centre and 1 point on a share nine times in ten, but another choice of orbitals often changes a share by 10 to 60% of itself, and typically moves a centre by 0.1 eV, or by 0.3 for an early metal's d and 0.7 for a metal's p."}, "notes": ["Our DFT code projects the states on free atoms' orbitals, made orthogonal by Löwdin's method, and our own script averages over energy, so counts and shares are approximate.", "A shell's centre is the mean energy of the middle 80% of its filled states, over all its element's atoms, and its marks are the means around their 10% and 90% points. Its count includes its share of the bonds, so a formally empty shell has one too.", "What a shell has below the lowest energy that is counted, as in the 2s bands of N, O and F, is left out, so its count can be short.", "Energies are from the valence-band top, and states are counted down to −12 eV, or −17 for Ba 5p. A shell may have gaps between its marks, so its centre is a mean and needn't be a level. Weight in a distant band can pull a mark far out, and the centre too.", "The shares of the highest filled and the lowest empty state are means over any states that are degenerate with them. Those within 0.3 eV can differ, since a flatter band nearby can outweigh that state.", "The rest of the states lies in shells that aren't named, such as most elements' outer s, or in no orbital, as between the atoms. Most metals' empty p shells aren't projected on, so their neighbours' counts and shares take in part of that weight.", "The empty d shell of Ba is projected on for the shares, and not for the counts.", "The d shell of Ba is wide enough to take in part of the neighbours' states, so its weight in the filled states can be too high.", "These states are calculated without spin–orbit coupling, which would split Ba 5p.", "The remaining notes are on the crystal's structure and ground state.", "r²SCAN can choose the wrong magnetic order, or give one to a crystal that really has none."], "caution": "The crystal's structure or ground state is in some doubt; see the notes after the results.", "structure": {"cell": {"a": 7.496, "c": 7.205}, "sites": [["Ba", "3a", 0, 0, 0], ["Ru", "3b", 0, 0, 0.5], ["F", "18h", 0.1183, 0.8817, 0.6607]], "relaxed_in": "r²SCAN", "starting_structure": "a calculated one, made by putting other elements into a structure from the Materials Project or the Crystallography Open Database and relaxing it with the learned potential PET-OMat"}, "values": {"filled_shells": {"Ba 5p": {"electrons_per_atom": 6.0, "centre_eV": -11.51, "lower_mark_eV": -11.6, "upper_mark_eV": -10.4}, "Ru 4d": {"electrons_per_atom": 5.6, "centre_eV": -4.11, "lower_mark_eV": -7.2, "upper_mark_eV": -0.3}, "F 2p": {"electrons_per_atom": 5.6, "centre_eV": -4.79, "lower_mark_eV": -6.7, "upper_mark_eV": -3.4}}, "shares_within_0.3_eV_of_the_valence_band_top_percent": {"Ru 4d": 71, "F 2p": 26, "Ba 5d": 1, "the rest": 2}, "shares_within_0.3_eV_of_the_conduction_band_bottom_percent": {"Ru 4d": 75, "F 2p": 22, "Ba 5d": 1, "the rest": 1}, "shares_of_the_highest_filled_state_percent": {"Ru 4d": 70, "F 2p": 29, "the rest": 2}, "shares_of_the_lowest_empty_state_percent": {"Ru 4d": 77, "F 2p": 20, "Ba 5d": 2, "the rest": 1}}, "ground_state": {"method": "r²SCAN", "program": "our DFT code", "energy_above_hull_meV_per_atom": 0, "magnetic_order": "antiferromagnetic"}, "notes_on_the_results": {"notes": ["The highest energy at which Ba 5p holds most of the states is −11.39 eV, and the next band begins 3.80 eV above that.", "The remaining notes are on the crystal's structure and ground state.", "In its magnetic order, a distortion strains the crystal by up to 1.6% and shifts atoms by up to 0.01 Å, which is averaged out in the structure that is given.", "Without a U, the gap in r²SCAN of a compound with moments on an open d shell can be several times too narrow.", "The ground state leaves out spin–orbit coupling, which is strong on Ru, and can change or remove the moments, and with them the order and any gap."]}, "run_times": {"this_property": ["Our DFT code, r²SCAN single point with density of states, 2 runs (16 atoms, 120 k-points, 864-point k-mesh for the density of states, spin-polarised): 59 to 68 s each on 16 vCPUs (AMD EPYC).", "Of these, the runs added for the analysis of the shells (methods run: r²SCAN) used 18 vCPU-minutes.", "Of these, the runs added for the analysis of the band edges (methods run: r²SCAN) used 16 vCPU-minutes.", "A calculation may also rest on runs that weren't added for it."]}}